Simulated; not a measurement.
{"formula": "LiNbO3", "space_group": "R3c", "property": "vacancy", "of": {"defect": "Li vacancy", "charge": 0}, "method": {"name": "r²SCAN supercell, relaxed in a fixed cell", "program": "dft", "known_error": "In 25 pure metals the vacancy's energy was 0.3 eV from the measured one on average and up to 1.1 eV off, and five vacancies other than O's in compounds with a gap were 0.2 to 1.1 eV too low; no alloy or metallic compound was checked, and of magnetic compounds only two oxides, whose O vacancies were 0.3 and 0.9 eV too high."}, "notes": ["It is in a supercell of 80 atoms that repeats every 10.3 Å.", "In the compound the chemical potential of Li is at most its element's, and wherever it is lower, the vacancy costs less by as much.", "Only the neutral defect was calculated, though in a crystal with a gap a charged one may cost less.", "The remaining notes are on the crystal's structure and ground state.", "In a wide-gap oxide of Ti, V, Nb, Ta, Mo or W, the gap in r²SCAN is typically 0 to 15% below the measured edge of absorption, by our tests."], "values": {"formation_energy_with_its_atom_put_in_its_element_eV": 5.65, "the_same_with_no_atom_moved_eV": 5.94, "element_as": "bcc Li (space group Im-3m)", "change_of_net_moment_muB": 1.0}, "structure": {"cell": {"a": 5.138, "c": 13.885}, "sites": [["Li", "6a", 0, 0, 0], ["Nb", "6a", 0, 0, 0.218], ["O", "18b", 0.0448, 0.3436, 0.281]], "relaxed_in": "r²SCAN", "starting_structure": "a measured one from the Crystallography Open Database"}, "ground_state": {"method": "r²SCAN", "program": "dft", "energy_above_hull_meV_per_atom": 0, "magnetic_order": "none"}, "notes_on_the_results": {"notes": ["Relaxing moves the nearest atoms: 6 O by 0.10 Å outwards on average.", "The crystal's gap in r²SCAN is 4.00 eV, and the vacancy leaves 1.0 empty states about 0.1 eV above the valence band.", "A learned potential (PET-OMat) gave DFT its first guess, and found no other low minimum by pushing the atoms around this vacancy."]}, "run_times": {"this_property": ["The learned potential PET-OMat, relaxations of a supercell with a vacancy (79 atoms, 1 defect position): 48 s on 16 vCPUs (Intel Xeon).", "r²SCAN relaxation in a fixed cell, 3 runs (2×2×2 k-mesh): from 57 s (79 atoms, 6 steps) to 89 s (79 atoms, spin-polarised, 4 steps) on 16 vCPUs (AMD EPYC), summing to 3.8 min.", "r²SCAN single point, 4 runs (79 atoms, spin-polarised): from 30 s (2×2×2 k-mesh) to 53 s (25 k-points) on 16 vCPUs (AMD EPYC), summing to 2.5 min.", "r²SCAN single point, 2 runs (10 atoms): 2 s (4×4×4 k-mesh) and 3 s (200 k-points) on 4 vCPUs (AMD EPYC).", "Together these used 1.9 vCPU-hours.", "Its runs, timed or not, include those on the perfect crystal, but not any shared ones behind its element's energy."]}}